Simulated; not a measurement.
{"material": "Ba₀.₅Pb₀.₅Hf₀.₇₅Sn₀.₂₅O₃/YLuO₃ on Ba₀.₅Pb₀.₅Hf₀.₇₅Sn₀.₂₅O₃(001)", "family": "junctions of perovskite oxides", "design": {"substrate": "Ba0.5Pb0.5Hf0.75Sn0.25O3", "face": "001", "first": "Ba0.5Pb0.5Hf0.75Sn0.25O3", "second": "YLuO3"}, "junction": "Ba₀.₅Pb₀.₅Hf₀.₇₅Sn₀.₂₅O₃/YLuO₃ on Ba₀.₅Pb₀.₅Hf₀.₇₅Sn₀.₂₅O₃(001)", "structure": "perovskite", "substrate": "Ba₀.₅Pb₀.₅Hf₀.₇₅Sn₀.₂₅O₃", "face": "(001)", "method": {"program": "dft", "version": "0.2.0 for most permittivities and relaxations of superlattices", "settings": "PAW at 520 eV. Each layer is relaxed in r²SCAN as a strained bulk crystal. Its band edges are those of a dielectric-dependent hybrid, which is PBE0 with its share of exact exchange set once to the inverse of the layer's electronic permittivity in r²SCAN. r²SCAN adds the shifts from a finer k-mesh and from spin–orbit coupling. The potentials at the atoms of an r²SCAN superlattice line up the two layers, whose middles are held while the interfaces relax, and the barriers are the mean of its two interfaces'."}, "check_against_measurements": {"summary": "The barrier for holes was compared with five measured junctions (Schafranek et al., 2011; Treske et al., 2015; Baniecki et al., 2017; Kim et al., 2019; Hoffmann et al., 2026), which are too few for a verdict. Two of the five are photoemission values that their authors think 0.3 and 0.4 eV too small, and two more junctions were left out since laboratories disagree. Its mean error was 0.58 eV in a value, more than the measured values' mean size of 0.34 eV, and 0.43 eV in a change between two junctions, which beats predicting no change (0.73 eV) only through one of the five. Two barriers calculated as 1.1 eV were measured as 0.16 and 0.30 eV, and one calculated as −0.54 eV as 0.15 eV. HSE06, which hadn't been chosen beforehand, did better on the same five, with 0.37 eV in a value and 0.16 eV in a change. The barrier for electrons did worse than predicting no change, with a mean error of 1.2 eV on six junctions, whose values were derived from valence offsets and gaps, or from tunnelling fits that their authors call underestimates (Kim et al., 2017 and 2019; Cho et al., 2021). Alloys and the gaps are unchecked.", "properties": {"barrier for holes": {"bar": "missed, with too few cases, an error in a change of 0.43 eV, against a bar of 0.35 and 0.73 for predicting no change, and an error in a value of 0.58 eV, against a bar of 0.17", "least_change_taken_as_resolved": "0.75 eV"}}, "failed": {"barrier for electrons": "an error in a change of 0.83 eV, against a bar of 0.13 and 0.27 for predicting no change"}}, "warnings": "An alloy is one small ordered cell, the interfaces are undoped, and the atoms don't vibrate. Whether a layer could be grown, or would relax its strain, separate or take another structure, is untested. Each bulk layer keeps a centre of inversion, so a ferroelectric is calculated unpolarised. The superlattice's free planes can polarise. In five junctions with a titanate, barring their moves in the plane changed the r²SCAN line-up by up to 0.05 eV. Relaxed in the DFT code's r²SCAN, eleven alloys' lattice constants lay from 0.1% below to 0.8% above the interpolated ones, so an alloy's strains can be out by that much. Two B cations in equal amounts are in rock-salt order, whose gap may be far from a random alloy's. The layers share an AO plane at one interface and a BO₂ plane at the other, and the barriers are the mean of the two. Those planes leave no charge even where the cations' valences differ, so any electron gas is left out.", "definitions": "The barrier for electrons is the second layer's conduction edge less the first's, and that for holes is the first's valence edge less the second's. Of the four methods, the last is the result, and the only one that the check against measurements speaks of. The substrate only sets the lattice in the plane. Strain is positive under tension, against a lattice that in an alloy is interpolated linearly between calculated ones.", "barriers_from_the_first_layer_into_the_second_eV": {"r²SCAN": {"electrons": 1.231, "holes": -0.753}, "HSE06": {"electrons": 1.189, "holes": -0.349}, "dielectric-dependent hybrid": {"electrons": 1.284, "holes": -0.153}, "that hybrid with spin–orbit coupling": {"electrons": 1.97, "holes": -0.278}}, "calculated_alignment": "staggered (type II)", "layers": [{"material": "Ba₀.₅Pb₀.₅Hf₀.₇₅Sn₀.₂₅O₃", "is_an_ordered_model_of_an_alloy": true, "strains_along_the_cell_vectors_in_the_plane_percent": [0.0, 0.0], "principal_strains_in_the_plane_percent": [0.0, 0.0], "strain_along_the_growth_percent": 0.53, "mean_bonds_A": {"Hf–O": 2.084, "Sn–O": 2.07}, "mean_B_O_B_angles_degrees": {"in the plane": 171.0, "across the plane": 167.3}, "electronic_permittivity_r2scan": 4.89, "share_of_exact_exchange": 0.204, "orbitals_of_the_edges_r2scan": {"valence": {"O 2p": 0.776, "Pb 6s": 0.21, "Pb 6p": 0.007}, "conduction": {"O 2s": 0.168, "O 2p": 0.116, "Hf 6s": 0.012, "Hf 5d": 0.142, "Sn 5s": 0.112, "Ba 5p": 0.012, "Pb 6p": 0.436}}, "gap_eV": {"r²SCAN": 4.157, "HSE06": 4.857, "dielectric-dependent hybrid": 5.211, "that hybrid with spin–orbit coupling": 4.521}, "structure_before_relaxing_A": {"symbols": ["O", "O", "O", "O", "O", "O", "O", "O", "O", "O", "O", "O", "Hf", "Hf", "Hf", "Sn", "Ba", "Pb", "Ba", "Pb"], "cell": [[5.846, 0.0, 0.0], [0.0, 5.846, 0.0], [0.0, 0.0, 8.267]], "positions": [[1.31535, 1.60765, -0.206687], [4.23835, 1.31535, 0.206687], [1.60765, 4.53065, -0.206687], [4.53065, 4.23835, 0.206687], [0.292283, 0.0, 2.06675], [2.630717, 2.923, 2.06675], [1.31535, 1.60765, 4.340187], [4.23835, 1.31535, 3.926813], [1.60765, 4.53065, 4.340187], [4.53065, 4.23835, 3.926813], [-0.292283, 0.0, 6.20025], [3.215283, 2.923, 6.20025], [0.0, 0.0, 0.0], [2.923, 2.923, 0.0], [0.0, 0.0, 4.1335], [2.923, 2.923, 4.1335], [2.923, 0.0, 2.06675], [0.0, 2.923, 2.06675], [2.923, 0.0, 6.20025], [0.0, 2.923, 6.20025]]}, "structure_after_relaxing_A": {"symbols": ["O", "O", "O", "O", "O", "O", "O", "O", "O", "O", "O", "O", "Hf", "Hf", "Hf", "Sn", "Ba", "Pb", "Ba", "Pb"], "cell": [[5.846, 0.0, 0.0], [0.0, 5.846, 0.0], [0.009894, -0.01018, 8.311166]], "positions": [[1.313109, 1.611719, 8.169807], [4.218954, 1.297372, 0.005828], [1.636941, 4.538448, 8.305339], [4.542786, 4.224101, 0.14136], [0.10602, 0.192617, 2.076939], [2.705447, 2.822545, 2.083521], [1.491626, 1.441047, 4.286376], [4.395186, 1.472649, 4.148945], [1.460709, 4.363171, 4.162221], [4.364268, 4.394773, 4.02479], [5.749875, -0.202797, 6.234227], [3.150448, 3.013275, 6.227646], [0.0, -0.0, -0.0], [2.923, 2.923, -0.0], [0.004947, -0.00509, 4.155583], [2.927947, 2.91791, 4.155583], [2.951449, -0.031976, 2.097752], [0.170297, 2.758673, 2.083809], [2.904446, 0.021795, 6.213415], [-0.160402, 3.077147, 6.227357]]}}, {"material": "YLuO₃", "is_an_ordered_model_of_an_alloy": false, "strains_along_the_cell_vectors_in_the_plane_percent": [1.6, 1.6], "principal_strains_in_the_plane_percent": [1.6, 1.6], "strain_along_the_growth_percent": -1.2, "mean_bonds_A": {"Lu–O": 2.219}, "warning": "The spin–orbit shift of a valence edge with Lu 4f in it is r²SCAN's, and is too large. In LaLuO₃ the DFT code gives 0.21 eV in r²SCAN, and 0.04 eV in the hybrid itself.", "mean_B_O_B_angles_degrees": {"in the plane": 137.4, "across the plane": 129.7}, "electronic_permittivity_r2scan": 4.14, "share_of_exact_exchange": 0.242, "orbitals_of_the_edges_r2scan": {"valence": {"O 2p": 0.799, "Lu 4f": 0.195}, "conduction": {"O 2s": 0.228, "O 2p": 0.008, "Lu 5s": 0.011, "Lu 6s": 0.2, "Lu 5d": 0.052, "Y 4s": 0.012, "Y 5s": 0.344, "Y 4d": 0.145}}, "gap_eV": {"r²SCAN": 4.635, "HSE06": 5.697, "dielectric-dependent hybrid": 6.342, "that hybrid with spin–orbit coupling": 6.213}, "structure_before_relaxing_A": {"symbols": ["O", "O", "O", "O", "O", "O", "O", "O", "O", "O", "O", "O", "Lu", "Lu", "Lu", "Lu", "Y", "Y", "Y", "Y"], "cell": [[5.846, 0.0, 0.0], [0.0, 5.846, 0.0], [0.0, 0.0, 8.059924]], "positions": [[1.31535, 1.60765, -0.201508], [4.23835, 1.31535, 0.201508], [1.60765, 4.53065, -0.201508], [4.53065, 4.23835, 0.201508], [0.292286, 0.0, 2.014981], [2.630714, 2.923, 2.014981], [1.31535, 1.60765, 4.23147], [4.23835, 1.31535, 3.828454], [1.60765, 4.53065, 4.23147], [4.53065, 4.23835, 3.828454], [-0.292286, 0.0, 6.044943], [3.215286, 2.923, 6.044943], [0.0, 0.0, 0.0], [2.923, 2.923, 0.0], [0.0, 0.0, 4.029962], [2.923, 2.923, 4.029962], [2.923, 0.0, 2.014981], [0.0, 2.923, 2.014981], [2.923, 0.0, 6.044943], [0.0, 2.923, 6.044943]]}, "structure_after_relaxing_A": {"symbols": ["O", "O", "O", "O", "O", "O", "O", "O", "O", "O", "O", "O", "Lu", "Lu", "Lu", "Lu", "Y", "Y", "Y", "Y"], "cell": [[5.846, 0.0, 0.0], [0.0, 5.846, 0.0], [0.0, 0.0, 8.039065]], "positions": [[1.046982, 1.880369, 7.488556], [3.969982, 1.042631, 0.550509], [1.876018, 4.803369, 7.488556], [4.799018, 3.965631, 0.550509], [0.825921, 0.456402, 2.009766], [2.097079, 3.379402, 2.009766], [1.046982, 1.880369, 4.570041], [3.969982, 1.042631, 3.469024], [1.876018, 4.803369, 4.570041], [4.799018, 3.965631, 3.469024], [5.020079, -0.456402, 6.029299], [3.748921, 2.466598, 6.029299], [0.0, 0.0, -0.0], [2.923, 2.923, -0.0], [0.0, 0.0, 4.019532], [2.923, 2.923, 4.019532], [2.941431, -0.276791, 2.009766], [-0.018431, 2.646209, 2.009766], [2.904569, 0.276791, 6.029299], [0.018431, 3.199791, 6.029299]]}}], "superlattice": {"thicknesses_A": {"Ba₀.₅Pb₀.₅Hf₀.₇₅Sn₀.₂₅O₃": 22.9, "YLuO₃": 26.1}, "atoms_held": [1, 3, 6, 8, 11, 14, 17, 20, 23, 26, 29, 31, 34, 36, 39, 42, 45, 48, 51, 53, 56, 59, 63, 66, 70, 73, 76, 79, 82, 85, 89, 92, 95, 98, 102, 105, 108, 111, 115, 118], "structure_before_relaxing_A": {"symbols": ["O", "O", "O", "O", "O", "O", "O", "O", "O", "O", "O", "O", "O", "O", "O", "O", "O", "O", "O", "O", "O", "O", "O", "O", "O", "O", "O", "O", "O", "O", "O", "O", "O", "Hf", "Hf", "Hf", "Hf", "Hf", "Hf", "Hf", "Hf", "Sn", "Sn", "Sn", "Ba", "Ba", "Ba", "Pb", "Pb", "Pb", "Ba", "Ba", "Pb", "Pb", "Pb", "O", "O", "O", "O", "O", "O", "O", "O", "O", "O", "O", "O", "O", "O", "O", "O", "O", "O", "O", "O", "O", "O", "O", "O", "O", "O", "O", "O", "O", "O", "O", "O", "O", "O", "O", "O", "O", "O", "O", "Lu", "Lu", "Lu", "Lu", "Lu", "Lu", "Lu", "Lu", "Lu", "Lu", "Lu", "Lu", "Lu", "Y", "Y", "Y", "Y", "Y", "Y", "Y", "Y", "Y", "Y", "Y", "Y", "Y"], "cell": [[5.846, 0.0, 0.0], [0.0, 5.846, 0.0], [0.027208, -0.027995, 48.982668]], "positions": [[1.330423, 1.593904, 48.841309], [1.313109, 1.611719, 8.169807], [1.323003, 1.601539, 16.480973], [4.228848, 1.287192, 8.316994], [4.238742, 1.277012, 16.62816], [1.654255, 4.520633, 48.976841], [1.636941, 4.538448, 8.305339], [1.646835, 4.528268, 16.616505], [4.55268, 4.213921, 8.452526], [4.562574, 4.203741, 16.763692], [0.10602, 0.192617, 2.076939], [0.115914, 0.182437, 10.388105], [0.125808, 0.172257, 18.699271], [2.705447, 2.822545, 2.083521], [2.715341, 2.812365, 10.394687], [2.725235, 2.802185, 18.705853], [1.491626, 1.441047, 4.286376], [1.50152, 1.430867, 12.597542], [1.511414, 1.420687, 20.908708], [4.395186, 1.472649, 4.148945], [4.40508, 1.462469, 12.460111], [4.414974, 1.452289, 20.771277], [1.460709, 4.363171, 4.162221], [1.470603, 4.352991, 12.473387], [1.480497, 4.342811, 20.784553], [4.364268, 4.394773, 4.02479], [4.374162, 4.384593, 12.335956], [4.384056, 4.374413, 20.647122], [5.749875, 5.643203, 6.234227], [5.759769, 5.633023, 14.545393], [3.150448, 3.013275, 6.227646], [3.160342, 3.003095, 14.538812], [3.170236, 2.992915, 22.849978], [-0.0, 0.0, -0.0], [0.009894, 5.83582, 8.311166], [0.019788, 5.82564, 16.622332], [2.932894, 2.91282, 8.311166], [2.942788, 2.90264, 16.622332], [0.004947, 5.84091, 4.155583], [0.014841, 5.83073, 12.466749], [0.024735, 5.82055, 20.777915], [2.927947, 2.91791, 4.155583], [2.937841, 2.90773, 12.466749], [2.947735, 2.89755, 20.777915], [2.951449, 5.814024, 2.097752], [2.961343, 5.803844, 10.408918], [2.971237, 5.793664, 18.720084], [0.170297, 2.758673, 2.083809], [0.180191, 2.748493, 10.394975], [0.190085, 2.738313, 18.706141], [2.904446, 0.021795, 6.213415], [2.91434, 0.011615, 14.524581], [5.685598, 3.077147, 6.227357], [5.695492, 3.066967, 14.538523], [5.705386, 3.056787, 22.849689], [1.07419, 1.852374, 24.314964], [1.07419, 1.852374, 32.354029], [1.07419, 1.852374, 40.393094], [3.997191, 1.014636, 25.415982], [3.997191, 1.014636, 33.455047], [3.997191, 1.014636, 41.494112], [3.969982, 1.042631, 0.550509], [1.903227, 4.775374, 24.314964], [1.903226, 4.775374, 32.354029], [1.903227, 4.775374, 40.393094], [4.826227, 3.937636, 25.415982], [4.826227, 3.937636, 33.455047], [4.826227, 3.937636, 41.494112], [4.799018, 3.965631, 0.550509], [0.853129, 0.428407, 26.875239], [0.853129, 0.428407, 34.914304], [0.853129, 0.428407, 42.953369], [2.124288, 3.351407, 26.875239], [2.124288, 3.351407, 34.914304], [2.124288, 3.351407, 42.953369], [1.074191, 1.852374, 29.435514], [1.074191, 1.852374, 37.474579], [1.07419, 1.852374, 45.513644], [3.997191, 1.014636, 28.334497], [3.997191, 1.014636, 36.373562], [3.997191, 1.014636, 44.412627], [1.903227, 4.775374, 29.435514], [1.903226, 4.775374, 37.474579], [1.903227, 4.775374, 45.513644], [4.826227, 3.937636, 28.334497], [4.826227, 3.937636, 36.373562], [4.826227, 3.937636, 44.412627], [5.047288, 5.361603, 22.855707], [5.047288, 5.361603, 30.894772], [5.047288, 5.361603, 38.933837], [5.047287, 5.361603, 46.972902], [3.77613, 2.438603, 30.894772], [3.77613, 2.438603, 38.933837], [3.77613, 2.438603, 46.972902], [0.027208, 5.818005, 24.865473], [0.027208, 5.818005, 32.904538], [0.027208, 5.818005, 40.943603], [2.950208, 2.895005, 24.865473], [2.950208, 2.895005, 32.904538], [2.950209, 2.895005, 40.943603], [2.923, 2.923, 0.0], [0.027208, 5.818005, 28.885005], [0.027208, 5.818005, 36.92407], [0.027208, 5.818005, 44.963135], [2.950208, 2.895005, 28.885005], [2.950208, 2.895005, 36.92407], [2.950209, 2.895005, 44.963135], [2.96864, 5.541214, 26.875239], [2.96864, 5.541214, 34.914304], [2.96864, 5.541214, 42.953369], [5.854778, 2.618214, 26.875239], [5.854778, 2.618214, 34.914304], [5.854778, 2.618214, 42.953369], [2.931778, 0.248796, 22.855707], [2.931778, 0.248796, 30.894772], [2.931778, 0.248796, 38.933837], [2.931778, 0.248796, 46.972902], [0.045639, 3.171796, 30.894772], [0.045639, 3.171796, 38.933837], [0.045639, 3.171796, 46.972902]]}, "structure_after_relaxing_A": {"symbols": ["O", "O", "O", "O", "O", "O", "O", "O", "O", "O", "O", "O", "O", "O", "O", "O", "O", "O", "O", "O", "O", "O", "O", "O", "O", "O", "O", "O", "O", "O", "O", "O", "O", "Hf", "Hf", "Hf", "Hf", "Hf", "Hf", "Hf", "Hf", "Sn", "Sn", "Sn", "Ba", "Ba", "Ba", "Pb", "Pb", "Pb", "Ba", "Ba", "Pb", "Pb", "Pb", "O", "O", "O", "O", "O", "O", "O", "O", "O", "O", "O", "O", "O", "O", "O", "O", "O", "O", "O", "O", "O", "O", "O", "O", "O", "O", "O", "O", "O", "O", "O", "O", "O", "O", "O", "O", "O", "O", "O", "Lu", "Lu", "Lu", "Lu", "Lu", "Lu", "Lu", "Lu", "Lu", "Lu", "Lu", "Lu", "Lu", "Y", "Y", "Y", "Y", "Y", "Y", "Y", "Y", "Y", "Y", "Y", "Y", "Y"], "cell": [[5.846, 0.0, 0.0], [0.0, 5.846, 0.0], [0.027208, -0.027995, 48.982668]], "positions": [[1.202805, 1.557174, 48.467319], [1.313109, 1.611719, 8.169807], [1.476741, 1.434074, 16.447801], [4.228848, 1.287192, 8.316994], [4.338056, 1.349147, 16.685318], [1.726064, 4.599887, 48.35905], [1.636941, 4.538448, 8.305339], [1.548634, 4.405083, 16.518771], [4.55268, 4.213921, 8.452526], [4.505506, 4.244014, 16.805869], [0.189609, -0.196722, 2.042763], [0.115914, 0.182437, 10.388105], [0.254799, -0.154425, 18.708927], [2.658374, 2.943576, 2.114586], [2.715341, 2.812365, 10.394687], [2.713665, 2.879393, 18.72458], [1.496872, 1.379516, 4.301903], [1.50152, 1.430867, 12.597542], [1.494077, 1.454502, 21.140715], [4.340182, 1.397595, 4.092583], [4.40508, 1.462469, 12.460111], [4.325061, 1.290238, 20.563573], [1.426903, 4.328576, 4.304998], [1.470603, 4.352991, 12.473387], [1.791982, 4.584983, 21.114677], [4.394443, 4.32142, 4.025567], [4.374162, 4.384593, 12.335956], [4.597271, 4.191247, 20.402655], [5.710025, 5.636545, 6.23125], [5.759769, 5.633023, 14.545393], [3.153885, 2.979089, 6.227309], [3.160342, 3.003095, 14.538812], [3.377462, 2.617862, 22.758455], [-0.068185, -0.017865, -0.078272], [0.009894, 5.83582, 8.311166], [0.038621, 5.861996, 16.624831], [2.932894, 2.91282, 8.311166], [2.890782, 2.893193, 16.633598], [-0.000383, 5.871176, 4.156992], [0.014841, 5.83073, 12.466749], [0.036939, 5.834983, 20.798634], [2.890235, 2.895209, 4.159473], [2.937841, 2.90773, 12.466749], [2.997702, 2.921728, 20.774109], [2.89781, 5.808233, 2.174933], [2.961343, 5.803844, 10.408918], [2.95681, 5.813772, 18.705035], [0.011882, 3.131362, 2.173345], [0.180191, 2.748493, 10.394975], [-0.096854, 3.119997, 18.613379], [2.905067, 0.014128, 6.230992], [2.91434, 0.011615, 14.524581], [5.702931, 3.126674, 6.210803], [5.695492, 3.066967, 14.538523], [5.91608, 2.985963, 22.771944], [0.960349, 1.960594, 24.576481], [1.07419, 1.852374, 32.354029], [0.95721, 1.912235, 40.483623], [3.93348, 1.040269, 25.082325], [3.997191, 1.014636, 33.455047], [3.865939, 0.955473, 41.332374], [4.009652, 0.916448, 0.130228], [1.996229, 4.92986, 24.309043], [1.903226, 4.775374, 32.354029], [1.799913, 4.733845, 40.328733], [4.692003, 4.093674, 25.577137], [4.826227, 3.937636, 33.455047], [4.694074, 4.019874, 41.670773], [4.919297, 3.897995, 0.160707], [0.884748, 0.420693, 26.843815], [0.853129, 0.428407, 34.914304], [0.892928, 0.437975, 42.924527], [2.138161, 3.412637, 26.883169], [2.124288, 3.351407, 34.914304], [2.135861, 3.343551, 42.96599], [1.224152, 1.788241, 29.477403], [1.074191, 1.852374, 37.474579], [1.273773, 1.775717, 45.653315], [4.163286, 1.110991, 28.061497], [3.997191, 1.014636, 36.373562], [4.219893, 1.114685, 44.207729], [1.975373, 4.778936, 29.440687], [1.903226, 4.775374, 37.474579], [2.140815, 4.87898, 45.36218], [5.010856, 3.852058, 28.496095], [4.826227, 3.937636, 36.373562], [5.075904, 3.836965, 44.640802], [5.214241, 5.672277, 22.740112], [5.060619, 5.401152, 30.876796], [5.047288, 5.361603, 38.933837], [5.163831, 5.437269, 46.960345], [3.810759, 2.42618, 30.882614], [3.77613, 2.438603, 38.933837], [3.790818, 2.447327, 46.930938], [0.059831, 5.796308, 24.855426], [0.027208, 5.818005, 32.904538], [-0.015368, 5.821708, 40.942731], [2.898358, 2.975315, 24.876671], [2.950208, 2.895005, 32.904538], [2.906514, 2.901125, 40.944484], [2.984691, 2.910342, -0.034022], [0.088859, 5.818056, 28.869441], [0.027208, 5.818005, 36.92407], [0.136833, 5.820007, 44.939216], [3.022695, 2.924888, 28.871309], [2.950208, 2.895005, 36.92407], [3.036958, 2.901554, 44.942271], [3.007985, 5.608445, 26.707746], [2.96864, 5.541214, 34.914304], [2.986561, 5.553851, 42.937708], [5.881243, 2.612346, 26.867481], [5.854778, 2.618214, 34.914304], [5.864139, 2.612729, 42.96096], [3.04199, 0.325962, 22.830203], [2.906709, 0.270404, 30.932069], [2.931778, 0.248796, 38.933837], [2.884329, 0.297418, 47.032255], [0.069337, 3.179467, 30.832611], [0.045639, 3.171796, 38.933837], [0.043867, 3.153403, 46.983228]]}}, "run_times": ["r²SCAN relaxation of a strained layer in the DFT code, 4 runs (20 atoms): 82 to 232 s each on 16 vCPUs (Intel Xeon).", "r²SCAN bands and permittivity of a strained layer in the DFT code, 2 runs (20 atoms): 125 to 148 s each on 16 vCPUs (AMD EPYC, Intel Xeon).", "r²SCAN, HSE06, dielectric-dependent hybrid and spin–orbit levels of a strained layer in the DFT code, 2 runs (20 atoms): 149 to 368 s each on 16 vCPUs (AMD EPYC, Intel Xeon).", "r²SCAN relaxation of the superlattice (120 atoms): 503 s on 16 vCPUs (Intel Xeon)."]}